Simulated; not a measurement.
{"formula": "SrCu3O4", "space_group": "Pm-3n", "property": "a calculation that gave no result", "of": {"calculation": "magnetocrystalline anisotropy", "settings": {"functional": "r2SCAN", "self-consistent": false}}, "method": {"name": "magnetocrystalline anisotropy, for the crystal as relaxed in r²SCAN+U (U = 3 eV on Cu)", "program": "dft"}, "notes": ["The remaining notes are on the crystal's structure and ground state.", "In our tests on ten oxides and oxychlorides of divalent Cu, the gap in r²SCAN with a U missed measured ones by 0.4 eV on average, and was from 1.0 too narrow to 0.4 too wide.", "r²SCAN+U can choose the wrong magnetic order, or give one to a crystal that really has none."], "caution": "The crystal's structure or ground state is in some doubt; see the notes after the results.", "structure": {"cell": {"a": 5.68}, "sites": [["Sr", "2a", 0, 0, 0], ["Cu", "6c", 0.25, 0, 0.5], ["O", "8e", 0.25, 0.25, 0.25]], "relaxed_in": "r²SCAN+U (U = 3 eV on Cu)", "starting_structure": "a calculated one from the Alexandria database"}, "ground_state": {"method": "r²SCAN+U", "program": "dft", "energy_above_hull_meV_per_atom": 68, "magnetic_order": "antiferromagnetic"}, "notes_on_the_results": {"notes": ["The anisotropy is not settled, since the spins' response to spin–orbit coupling could not be solved in second variation. Self-consistent runs, which don't need that response, weren't made.", "The remaining notes are on the crystal's structure and ground state.", "Another structure of this formula, one built by analogy in space group Cmmm, lies 44 meV per atom below the crystal.", "In its magnetic order, a distortion shifts atoms by up to 0.02 Å, which is averaged out in the structure that is given."]}, "run_times": {"this_calculation": ["r²SCAN single point with force-theorem magnetic anisotropy, stopped by an error (32 atoms, 54 k-points, spin-polarised): 33 s on 16 vCPUs (AMD EPYC).", "r²SCAN single point (32 atoms, 54 k-points, spin-polarised): 14 s on 16 vCPUs (AMD EPYC).", "pymatgen, Ewald sums of magnetic dipoles: 1 s on 4 vCPUs (AMD EPYC).", "Together these used 13 vCPU-minutes."]}}